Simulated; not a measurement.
{"material": "amorphous Ni₅₀B₂₈W₂₂", "nominal_atomic_percent": {"B": 28.0, "Ni": 50.0, "W": 22.0}, "how_its_cells_were_made": "The learned potential PET-MAD-S 1.6 cooled 6 melts of about 100 atoms (starting temperature 3600 to 4200 K) at 98 to 120 K/ps, with its pressure corrected to DFT's, to 45% of their starting temperature, and then to 300 K in a few ps. VASP, in r²SCAN at one k-point, without spin, then relaxed each glass's atoms and volume at 0 K. So fast a quench leaves more disorder than a real glass has, and the composition may really crystallise or unmix.", "cells": 6, "density": {"method": "The volume that VASP's r²SCAN gave after the learned potential's quench.", "known_error": "Against 31 measured amorphous metals it was 3% high on average, and its root-mean-square error in a change was 9%.", "g_per_cm3": 11.6}, "resistivity": {"method": "Calculated by the Kubo–Greenwood formula, in r²SCAN without spin, by our plane-wave PAW DFT code, at 500 eV on a shifted 3×3×3 mesh. The formula's delta function is broadened to a half-width of 0.1 eV at 1/e of its height. The cells' conductivities are averaged over the axes and then over the cells. The structure is VASP's relaxed one, with no thermal motion, so the temperature enters only by the Fermi function. Spin–orbit coupling, localisation beyond the cell, and a real sample's impurities, voids and surfaces are left out.", "known_error": "It narrowly missed our bar on 93 measured amorphous metals with under 40% of Mn, Fe and Co. It was about 10% low on average, and the root-mean-square error of the logarithm was 26% (32% among films), against 53% for one constant. By a split made afterwards, the 71 that are based on transition metals give 21% against 28%, with 83% of clearly different pairs in the right order, where our bar is 85%. All ten that measure over 300 µΩ cm came out at 0.4 to 0.7 of that. Only one of the 93 held nitrogen, and none was a boride or phosphide of an early transition metal.", "numerical_tests": "In tests on other cells, a 4×4×4 mesh moved seven resistivities by −2 to +7%. In PBEsol, 200 atoms moved three glasses' by about 1%, and raised a better conductor's by 19%. Our own sum on VASP's matrix elements agreed within 3% in three cells, in r²SCAN and PBEsol.", "at_300_k_microohm_cm": 163.0, "its_standard_error_over_the_cells": 2.0, "by_cell_microohm_cm": {"1": 165.0, "2": 171.0, "3": 166.0, "4": 166.0, "5": 155.0, "6": 157.0}, "at_other_broadenings_microohm_cm": {"0.05 eV": 171.0, "0.2 eV": 162.0, "0.4 eV": 157.0}, "notes_on_the_results": {"cautions": ["Among the checked alloys that were calculated at 100 to 200 µΩ cm, one constant did as well as this method (22%), so a small difference from another such alloy may not be real."]}}, "thermal_conductivity": {"method": "The electrons' part is from the same Kubo–Greenwood sums, in r²SCAN without spin, by our plane-wave PAW DFT code. The vibrations' part is by the harmonic theory of Allen and Feldman, in r²SCAN without spin, by our plane-wave PAW DFT code. That relaxed the atoms of cells 1 and 2 again, and found the force constants by perturbation theory, at 500 eV and Γ with the levels smeared by 0.2 eV. They were interpolated to 4×4×4 wavevectors, and the theory's delta function was given a standard deviation of 0.72 to 0.73 meV. The structure is frozen at every temperature. Anharmonicity and the long free paths of sound waves are left out.", "known_error": "It failed our check on 17 totals from laboratories, with a root-mean-square error of the logarithm of 44%, against 42% for a guess from one resistivity for all. Without one paper's three Fe–Sn films, whose values are indirect, those are 27 and 39%. By a split made afterwards, the seven non-magnetic ones, all bulk glasses of Zr or Pd, give 9 and 15%, but are too few to judge by. The electrons' part has the resistivity's error. In five non-magnetic glasses the vibrations' part was 0.4 to 0.8 of what the measured total leaves after the Wiedemann–Franz law. Only room temperature was compared.", "total_at_300_k_w_per_m_k": 5.03, "electrons_part_at_300_k_w_per_m_k": 4.41, "their_lorenz_number_v2_per_k2": 2.4e-08, "vibrations_part_at_300_k_w_per_m_k": 0.62, "total_by_temperature_w_per_m_k": {"100 K": 1.96, "150 K": 2.79, "200 K": 3.56, "250 K": 4.3, "300 K": 5.03, "400 K": 6.48, "500 K": 7.95, "600 K": 9.46}}, "thermopower": {"method": "The same Kubo–Greenwood sums, in r²SCAN without spin, by our plane-wave PAW DFT code.", "known_error": "It isn't converged in the mesh or the broadening, and halving or doubling that flipped its sign in about a third of 270 alloys. In three papers' nine glasses, eight of them based on Ca or Ga, its sign was right, and its root-mean-square error was 4 µV/K, against 6 for guessing zero. It didn't follow their changes with composition.", "at_300_k_microvolt_per_k": 1.5, "its_standard_error_over_the_cells": 0.8, "at_other_broadenings_microvolt_per_k": {"0.05 eV": 2.5, "0.2 eV": 1.4}}, "density_of_states": {"method": "Our sums over the same levels, in r²SCAN without spin, by our plane-wave PAW DFT code, each broadened by exp(−x²/s²) with s = 0.15 eV, and counting both spins.", "known_error": "It wasn't checked against measurements. A measured Sommerfeld coefficient is larger than the bare one, by the electrons' coupling to vibrations and spins.", "at_the_fermi_level_per_ev_and_atom": 0.58, "bare_sommerfeld_coefficient_mj_per_k2_and_mole_of_atoms": 1.4, "by_depth_below_the_fermi_level_per_ev_and_atom": {"0.5 eV": 0.85, "1 eV": 1.19, "1.5 eV": 1.37, "2 eV": 1.37, "2.5 eV": 1.34, "3 eV": 1.39, "3.5 eV": 1.31, "4 eV": 1.06, "4.5 eV": 0.82, "5 eV": 0.6, "5.5 eV": 0.46, "6 eV": 0.37, "6.5 eV": 0.32, "7 eV": 0.27, "7.5 eV": 0.17, "8 eV": 0.1}}, "thermodynamics": {"method": "Our harmonic sums over the modes of cells 1 and 2, in r²SCAN without spin, by our plane-wave PAW DFT code, at constant volume and with no part for electrons or spins.", "known_error": "They weren't checked against measurements. They leave out anharmonicity, expansion, the glass transition and the configurational entropy.", "heat_capacity_j_per_g_k": {"100 K": 0.153, "150 K": 0.211, "200 K": 0.248, "250 K": 0.272, "300 K": 0.289, "400 K": 0.309, "500 K": 0.32, "600 K": 0.326}, "vibrational_entropy_at_300_k_j_per_k_and_mole_of_atoms": 25.6, "zero_point_energy_mev_per_atom": 50.9}, "run_times": ["r²SCAN ground state and Kubo–Greenwood sums in our DFT code, 6 runs (100 atoms): 132 to 156 s each on 16 vCPUs (AMD EPYC).", "r²SCAN relaxation, perturbation theory and Allen–Feldman sums in our DFT code, 2 runs (100 atoms): 496 to 672 s each on 16 vCPUs (AMD EPYC)."]}